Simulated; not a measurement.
{"formula": "C6H5N5", "space_group": "Cc", "property": "refractive index and optical absorption", "method": {"name": "r²SCAN+rVV10 by independent particles, moved to HSE06's gap, without excitons, local fields, phonons or spin–orbit coupling", "program": "dft", "known_error": "In our tests on three crystals of molecules or rare-gas atoms the refractive index was 6 to 9% too high, partly because their relaxed cells are denser than the measured ones."}, "notes": ["Local fields, which are strong in a molecule or a molecular ion, would lower the index most along its bonds, and can halve the birefringence.", "The onsets rest on HSE06's gap, which is too narrow in such crystals, and leave out excitons, which lower a real edge and so take back much of that error, or reverse it. In our two tests, that gap lay 0.3 and 0.4 eV above the measured edge of absorption.", "Coordinates of k are in the reciprocal axes of the conventional cell.", "The remaining notes are on the crystal's structure and ground state.", "In a crystal of molecules, the gap in r²SCAN+rVV10 was typically 35 to 45% narrower than by G₀W₀ in our tests."], "caution": "The crystal's structure or ground state is in some doubt; see the notes after the results.", "values": {"refractive_index_at_long_wavelengths": 1.88, "electronic_permittivity": 3.55, "refractive_index_at_589_nm": 1.96, "refractive_index_at_589_nm_by_polarisation": {"at 29° from a": 1.53, "along b": 2.12, "at 33° from c": 2.16}, "birefringence_at_long_wavelengths": 0.546, "birefringence_at_589_nm": 0.626, "abbe_number": 15, "onset_of_direct_absorption_at_1_per_μm_eV": 4.21, "onset_above_band_gap_eV": 0.09, "onset_of_direct_absorption_at_10_per_μm_eV": 4.21, "direct_absorption_at_589_nm_per_μm": 0, "efficiency_of_an_ideal_solar_cell_0.5_μm_thick_by_direct_absorption_percent": 0.0}, "structure": {"cell": {"a": 6.828, "b": 7.422, "c": 11.841, "beta": 94.32}, "sites": [["C", "4a", 0, 0.0039, 0], ["C", "4a", 0.0497, 0.3672, 0.035], ["C", "4a", 0.106, 0.0633, 0.0988], ["C", "4a", 0.1316, 0.249, 0.1148], ["C", "4a", 0.1852, 0.0692, 0.6796], ["C", "4a", 0.4223, 0.3722, 0.423], ["H", "4a", 0.0627, 0.5122, 0.0447], ["H", "4a", 0.2128, 0.3025, 0.1891], ["H", "4a", 0.3398, 0.4133, 0.3456], ["H", "4a", 0.3897, 0.1068, 0.3776], ["H", "4a", 0.4782, 0.3622, 0.9822], ["N", "4a", 0.1575, 0.2472, 0.6655], ["N", "4a", 0.2553, 0.3232, 0.754], ["N", "4a", 0.297, 0.036, 0.7754], ["N", "4a", 0.3396, 0.1968, 0.8202], ["N", "4a", 0.4478, 0.1953, 0.4417]], "relaxed_in": "r²SCAN+rVV10", "starting_structure": "a measured one from the Crystallography Open Database"}, "ground_state": {"method": "r²SCAN+rVV10", "program": "dft", "energy_above_hull_meV_per_atom": 271, "magnetic_order": "none"}, "notes_on_the_results": {"notes": ["Every transition is moved up by 0.74 eV, which makes the least direct gap 4.21 eV, as in HSE06. The band gap in HSE06 is 4.12 eV, and without phonons nothing is absorbed between the two.", "The transition across r²SCAN+rVV10's least direct gap, at the zone-boundary point k = (0.5, 0.5, 0), is weak: its Kane energy 2|p|²/m is 0.65 eV, as a mean over polarisations. The first transition at that point whose mean Kane energy is 1 eV or more lies 0.26 eV higher. But absorption is strong just above that gap, so the transition across the least direct gap doesn't describe the edge.", "Up to 11 eV, the mean ε₂, smoothed by 0.1 eV, has 6 peaks, of which the lowest in energy and the most prominent are 8.4 at 4.4 eV, 2.0 at 5.6 eV, 4.3 at 6.7 eV and 2.9 at 7.8 eV.", "The remaining notes are on the crystal's structure and ground state.", "Another structure of this formula, a measured one (COD 2233071) in space group P-1, made of separate C₆H₅N₅ molecules whose atoms are bonded differently, lies 10 meV per atom below the crystal."]}, "run_times": {"this_property": ["HSE06 single point with band energies (32 atoms, 18 k-points, bands at 7 k-points): 20 s on 16 vCPUs (AMD EPYC).", "r²SCAN+rVV10 single point with independent-particle optics (32 atoms, 64 k-points, 32-point k-mesh for the optics, 129 bands, k·p interpolation between the k-points): 18 s on 16 vCPUs (AMD EPYC).", "r²SCAN+rVV10 single point with independent-particle optics (32 atoms, 64 k-points, 1 k-point for the optics, 45 empty bands): 16 s on 16 vCPUs (AMD EPYC).", "Together these used 14 vCPU-minutes."]}}